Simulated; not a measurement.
{"formula": "Ag2HgGeO4", "space_group": "Fmm2", "property": "relaxed structure and formation energy", "method": {"name": "r²SCAN", "program": "dft", "known_error": "On oxides and halides in our tests, it missed measured formation enthalpies by 0.07 eV per atom and volumes by 1% on average. Its competing phases and elements may have used any of our builds. Put on one zero, their energies agreed within 0.13 meV per atom in nine of ten, but about one magnetic run in fifty ended in another state."}, "notes": ["A learned potential took the relaxation's first steps, and DFT finished it. No distortion of lower symmetry was looked for, except any that an order of spins or orbitals brings, so the crystal may be unstable against one.", "The values with spin–orbit coupling rest on a further run, with no atom moved. All the others leave it out.", "The hull is built from a list of measured and predicted phases of these elements, in the same method. Most of those were relaxed by a learned potential and then loosely by DFT, which in a few left the potential's cell as it was.", "In our tests the cohesive energies of 22 transition metals missed by 0.4 eV per atom on average, and a compound carries its elements' errors in proportion.", "A label such as O1 counts that element's sites, in the structure's order.", "Our list of phases has no other structure of this formula, so none was compared.", "r²SCAN puts Cu's and Ag's filled d levels too high, so such a compound's gap is typically 0.8 to 1.5 eV too narrow, and can close."], "caution": "Some of these results are doubtful; see the notes after them.", "structure": {"cell": {"a": 6.661, "b": 6.844, "c": 10.677}, "sites": [["Ag", "8b", 0.25, 0.25, 0], ["Hg", "4a", 0, 0, 0.2181], ["Ge", "4a", 0, 0, 0.7631], ["O", "8c", 0, 0.201, 0.658], ["O", "8d", 0.2179, 0, 0.8548]], "relaxed_in": "r²SCAN", "before_relaxation": {"source": "a calculated one from the Alexandria database", "space_group": "Fmm2", "cell": {"a": 6.92, "b": 6.949, "c": 10.711}, "sites": [["Ag", "8b", 0.25, 0.25, 0], ["Hg", "4a", 0, 0, 0.2463], ["Ge", "4a", 0, 0, 0.7517], ["O", "8c", 0, 0.2059, 0.6509], ["O", "8d", 0.2081, 0, 0.851]]}}, "values": {"formation_energy_eV_per_atom": -0.778, "energy_above_hull_meV_per_atom": 72, "cohesive_energy_eV_per_atom": 3.46, "band_gap_eV": 0.0, "states_at_fermi_level_per_eV_per_atom": 0.04, "unenhanced_sommerfeld_coefficient_mJ_per_K2_per_mol_of_atoms": 0.08, "density_g_per_cm3": 7.55, "volume_Å3_per_atom": 15.21, "magnetic_order": "none", "formation_energy_with_spin_orbit_eV_per_atom": -0.776, "band_gap_with_spin_orbit_eV": 0.0, "states_at_fermi_level_with_spin_orbit_per_eV_per_atom": 0.04, "dimensions_of_bonding": 3, "is_polar": true, "nearest_neighbours_Å": {"Ge–O": 1.75, "Hg–O": 2.15, "Ag–O": 2.32}, "neighbours": {"Ag": "4 O (2 at 2.32 and 2 at 2.39 Å) [AgO₄ tetrahedron, angles 90 to 121°]", "Hg": "4 O (2 at 2.15 and 2 at 2.38 Å) [HgO₄, with angles of 101, 104 and 145°]", "Ge": "4 O (2 at 1.75 and 2 at 1.78 Å) [GeO₄ tetrahedron, angles 102 to 112°]", "O1": "1 Ge at 1.78 Å, 1 Hg at 2.15 Å and 2 Ag at 2.39 Å", "O2": "1 Ge at 1.75 Å, 2 Ag at 2.32 Å and 1 Hg at 2.38 Å"}, "shortest_distances_of_other_pairs_Å": {"Ag–Ag": 3.33, "Ag–Hg": 3.34, "Hg–Ge": 3.36, "Ag–Ge": 3.48}, "lowest_mixture_of_other_formulas": [{"formula": "Ag2HgO2", "space_group": "P4_32_12", "share_of_atoms": 0.625, "formation_energy_eV_per_atom": -0.269, "structure_is_from": "the Materials Project"}, {"formula": "GeO2", "space_group": "P4_2/mnm", "share_of_atoms": 0.375, "formation_energy_eV_per_atom": -1.818, "structure_is_from": "the Materials Project"}], "energy_above_that_mixture_meV_per_atom": 72}, "notes_on_the_results": {"notes": ["The states at the Fermi level are averaged over about 0.1 eV. Its bands overlap so little that this average may be what gives it most of them, so they and the Sommerfeld coefficient are only rough.", "Through its 4 O, Ag shares corners with 4 Ag (Ag–O–Ag 88 to 95°), 4 Hg and 4 Ge. Through its 4 O, Hg shares corners with 8 Ag and 4 Ge. Through its 4 O, Ge shares corners with 8 Ag and 4 Hg.", "The formation energy is relative to fcc Ag, solid Hg, diamond Ge and O₂ molecules.", "No lower state came from starting with parallel or opposed spins.", "It has no gap, as the valence and conduction bands overlap, by at least 0.10 eV.", "With spin–orbit coupling it has no gap, as the valence and conduction bands overlap by at least 0.10 eV. Without it there is none, as they overlap by at least 0.10 eV. The two overlaps come from different k-points, so a change in them needn't all be the coupling's."]}, "run_times": {"relaxation_and_ground_state": ["The learned potential PET-MAD, first guess at the structure, which DFT may not use (8 atoms): 15 s on 4 vCPUs (Intel Xeon).", "r²SCAN single point, 10 runs: from 8 s (8 atoms, 144 k-points, light settings) to 29 s (8 atoms, 768 k-points) on 4 vCPUs, summing to 3.2 min.", "r²SCAN relaxation (8 atoms, 360 k-points, 8 steps): 33 s on 4 vCPUs (Intel Xeon 6975P-C).", "r²SCAN single point with band energies (8 atoms, 360 k-points, bands at 273 k-points): 48 s on 4 vCPUs (Intel Xeon 6975P-C).", "r²SCAN single point with band energies (8 atoms, 360 k-points, bands at 991 k-points): 4 s on one H100 GPU.", "r²SCAN single point with band energies (8 atoms, 360 k-points, bands at 15 k-points): 6 s on 16 vCPUs (AMD EPYC).", "r²SCAN single point with density of states (8 atoms, 147 k-points, 1,176-point k-mesh for the density of states): 13 s on 4 vCPUs (AMD EPYC 9R45).", "r²SCAN+SOC single point with density of states (8 atoms, 147 k-points, 1,176-point k-mesh for the density of states): 16 s on 16 vCPUs (AMD EPYC).", "r²SCAN+SOC single point with band energies (8 atoms, 147 k-points, bands at 12 k-points): 17 s on 4 vCPUs (AMD EPYC 9R45).", "Together these used 27 vCPU-minutes and 4 s of an H100."]}}